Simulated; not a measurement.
{"formula": "PtS", "space_group": "P4_2/mmc", "property": "the gap and the moments in HISS, a hybrid with two range separations", "method": {"name": "a middle-range hybrid, starting from the crystal as relaxed in r²SCAN", "program": "dft", "run_in": "HISS", "in_general": "HISS has exact exchange only at middle range (Lucero et al., 2012). Spin–orbit coupling and zero-point motion are left out. Allowing for those, in our tests it usually beat HSE06 in main-group semiconductors above 1.5 eV (tetrahedral ones mostly within 0.3), copper and silver halides, and wide-gap ionic crystals, though there it stays too narrow. Narrower gaps were too wide, and transition-metal oxides' by up to 3 eV. The DFT code gives the levels and the moments, and our own scripts find the band edges among them.", "caveats": ["The authors of HISS fitted its three parameters partly to the band gaps of a small set of solids, and this crystal may have been among them."]}, "notes": ["The DFT code calculated the crystal as relaxed in r²SCAN, with no atom moved, in HISS, which has exact exchange only at middle range, on PBE: at most 36%, where two electrons are 0.8 Å apart, and none where they meet or are far apart."], "values": {"band_gap_by_HISS_in_eV": 2.26, "excess_of_the_least_direct_gap_over_the_band_gap_by_HISS_in_eV": 0.34}, "structure": {"cell": {"a": 3.495, "c": 6.112}, "sites": [["Pt", "2c", 0, 0.5, 0], ["S", "2e", 0, 0, 0.25]], "relaxed_in": "r²SCAN", "starting_structure": "a measured one from the Crystallography Open Database"}, "notes_on_the_results": {"notes": ["Band gap (HISS): 2.26 eV, indirect, from M to a point near k = (0.26, 0, 0.5). The least direct gap is 2.60 eV, at M. r²SCAN's own gap is 0.79 eV, and direct. Here k is in the reciprocal axes of the conventional cell."]}, "run_times": {"this_calculation": ["HISS single point with band energies (4 atoms, 216 k-points, bands at 3 k-points): 15 s on 16 vCPUs (AMD EPYC)."]}}